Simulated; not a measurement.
{"property": "segregation of a dopant, solute or vacancy to a planar fault", "host": "Cu", "host_structure": "fcc", "fault": "extrinsic stacking fault on (1 1 1)", "guest": "Ru on a site of Cu", "series": ["Guests on sites of Cu at the extrinsic stacking fault on (1 1 1) in fcc Cu"], "definition": "A segregation energy is that of the cell with the guest at a site, less that with it at the reference, 12.4 Å from the fault's middle. A negative one means that the fault binds the guest.", "method": "r²SCAN, with plane waves and PAW, in a fixed periodic cell of 156 sites, in which the faults lie 27 Å apart and the guest 8.8 Å from its images. The learned potential PET-MAD, which knows no charge, relaxed 15 starts, with the guest or its neighbours pushed off each site. r²SCAN relaxed every atom, from each ideal site, keeping each start's symmetry. The plane waves faded out smoothly about a cutoff of 450 eV, with Gaussian smearing of 0.2 eV, and energies are taken to zero width. It was relaxed on 4×4×1 k-points, and its energy is on 7×7×2. The DFT code's search for lower electronic states ran on each final structure, on the coarser mesh, and included magnetic ones. PBEsol and RPBE repeated the main sites as single points on r²SCAN's structures, at 360 and 360 eV. The structures were scaled by 0.997 for PBEsol and 1.027 for RPBE, which brings the pure host to that functional's own volume. There is no spin–orbit coupling, and no vibration or temperature. Neighbours are listed out to 3.08 Å, or to 1.22 times the nearest one's distance if that is more.", "known_errors": "No segregation energy has been checked directly. The changes that they imply in an intrinsic fault's energy missed their check against four measured alloys of Cu and Ag, with 5 to 10% of solute: all fell, as measured, but the median error was 75% (8 mJ/m²), and the three of Cu fell too far. Wider or longer cells, or denser k-meshes, moved the energies of ten substitutional solutes in nonmagnetic elemental metals by 0.005 eV (5%) on average, and at most by 0.02. Larger cells weren't tried in compounds. A search with three times the starts and no symmetry changed one of 13 cases drawn at random, none of them an interstitial, by over 0.01 eV. That was Ni in TiN, by 0.06, which can leave its site in several directions. A metal's expansion is an estimate, corrected by the finer mesh's stress and a guessed stiffness, and can differ by 0.05 Å from its relaxed structure's.", "segregation_energy_on_the_site_nearest_the_fault's_middle_eV": {"r2SCAN": 0.034, "PBEsol": 0.036, "RPBE": 0.032}, "agreement": "The methods agree on the sign. They span 0.004, or 12% of their mean size.", "lowest_site_near_the_fault": {"height_ang": -4.14, "segregation_energy_eV": {"r2SCAN": 0.012, "PBEsol": 0.014, "RPBE": 0.012}}, "sites": [{"height_ang": 0.0, "segregation_energy_eV": {"r2SCAN": 0.034, "PBEsol": 0.036, "RPBE": 0.032}, "r2SCAN": {"without_the_guest": {"stacking": "cubic", "neighbours_ang": "12 Cu at 2.529", "bader_charge_e": 0.0}, "neighbours_ang": "6 Cu at 2.552, 6 Cu at 2.560", "move_off_the_site_ang": 0.0, "bader_charge_e": -0.24, "segregation_on_the_coarser_mesh_eV": -0.009}}, {"height_ang": -2.07, "segregation_energy_eV": {"r2SCAN": 0.023, "PBEsol": 0.024, "RPBE": 0.024}, "r2SCAN": {"without_the_guest": {"stacking": "hexagonal", "neighbours_ang": "12 Cu at 2.530", "bader_charge_e": 0.0}, "neighbours_ang": "6 Cu at 2.554, 6 Cu at 2.563", "move_off_the_site_ang": 0.0, "bader_charge_e": -0.24, "segregation_on_the_coarser_mesh_eV": -0.007}}, {"height_ang": -4.14, "segregation_energy_eV": {"r2SCAN": 0.012, "PBEsol": 0.014, "RPBE": 0.012}, "r2SCAN": {"without_the_guest": {"stacking": "cubic", "neighbours_ang": "9 Cu at 2.528, 3 Cu at 2.532", "bader_charge_e": 0.0}, "neighbours_ang": "9 Cu at 2.553, 3 Cu at 2.562", "move_off_the_site_ang": 0.01, "bader_charge_e": -0.24, "segregation_on_the_coarser_mesh_eV": 0.003}}, {"height_ang": -10.33, "segregation_energy_eV": {"r2SCAN": -0.001}, "r2SCAN": {"without_the_guest": {"stacking": "cubic", "neighbours_ang": "12 Cu at 2.528", "bader_charge_e": 0.0}, "neighbours_ang": "12 Cu at 2.555", "move_off_the_site_ang": 0.0, "bader_charge_e": -0.24, "segregation_on_the_coarser_mesh_eV": -0.005}}, {"height_ang": -12.39, "role": "the reference", "stands_at_eV": 0.0, "r2SCAN": {"without_the_guest": {"stacking": "cubic", "neighbours_ang": "12 Cu at 2.528", "bader_charge_e": 0.0}, "neighbours_ang": "12 Cu at 2.555", "move_off_the_site_ang": 0.0, "bader_charge_e": -0.24}}], "change_in_the_fault's_energy_for_each_percent_of_those_sites_mJ_per_m2": {"about": "It's an estimate for dilute guests spread at random, with no segregation. One part sums the energies on the 5 atomic planes of Cu nearest the fault, and is uncertain by about 0.7, from the reference alone. The other is from the fault's own stress, as each per cent changes the lattice by +0.088%, taken as alike along all axes.", "r2SCAN": 3.3, "its_parts": {"from_the_sites": 3.0, "from_the_lattice": 0.3}}, "relaxation_volume_at_the_reference_from_the_cell's_pressure_r2SCAN_ang3": 3.0, "clean_fault_r2SCAN": {"energy_mJ_per_m2": 52.7, "expansion_along_the_normal_ang": 0.01, "volume_for_each_site_ang3": 11.43}, "perfect_crystal_r2SCAN": {"space_group": "Fm-3m (225)", "unstrained_cell_to_which_the_indices_refer": {"a_ang": 3.576, "b_ang": 3.576, "c_ang": 3.576, "alpha": 90.0, "beta": 90.0, "gamma": 90.0}, "bulk_modulus_at_fixed_shape_and_sites_GPa": 162}, "structures_r2SCAN": {"about": "The atoms are those nearest the guest, in Å from it, with z along the fault's normal.", "cell_ang": [[7.585, -4.379, 0.0], [0.0, 8.759, 0.0], [0.0, 0.0, 26.848]], "at_a_height_of_0.0_ang": ["Ru 0.000 0.000 0.000", "Cu 1.276 2.210 0.000", "Cu 2.552 0.000 0.000", "Cu -1.276 -2.210 0.000", "Cu 1.276 -2.210 0.000", "Cu -2.552 0.000 0.000", "Cu -1.276 2.210 0.000", "Cu -1.275 -0.736 -2.094", "Cu 0.000 1.472 -2.094", "Cu -1.275 0.736 2.094", "Cu 1.275 -0.736 -2.094", "Cu 0.000 -1.472 2.094", "Cu 1.275 0.736 2.094", "Cu -2.528 -1.460 2.072", "Cu 2.528 1.460 -2.072", "Cu 2.528 -1.460 2.072", "Cu 0.000 -2.919 -2.072", "Cu 0.000 2.919 2.072", "Cu -2.528 1.460 -2.072", "Cu 0.000 0.000 -4.147", "Cu 0.000 0.000 4.147", "Cu 3.793 2.190 0.000", "Cu 0.000 4.379 0.000", "Cu 3.793 -2.190 0.000", "Cu -1.265 3.654 -2.072", "Cu -2.532 2.922 2.072", "Cu 2.532 -2.922 -2.072", "Cu 1.265 -3.654 2.072"], "at_the_reference": ["Ru 0.000 0.000 0.000", "Cu 1.277 2.211 0.000", "Cu 2.553 0.000 0.000", "Cu -1.277 -2.211 0.000", "Cu 1.277 -2.211 0.000", "Cu -2.553 0.000 0.000", "Cu -1.277 2.211 0.000", "Cu 1.277 0.737 -2.089", "Cu -1.277 -0.737 2.090", "Cu 1.277 -0.737 2.090", "Cu 0.000 -1.474 -2.089", "Cu 0.000 1.474 2.090", "Cu -1.277 0.737 -2.089", "Cu 2.527 1.459 2.067", "Cu -2.527 -1.459 -2.066", "Cu 0.000 -2.917 2.067", "Cu 2.527 -1.459 -2.066", "Cu -2.527 1.459 2.067", "Cu 0.000 2.917 -2.066", "Cu 3.793 2.190 0.000", "Cu 0.000 -4.379 0.000", "Cu -3.793 2.190 0.000", "Cu 2.534 -2.923 2.069", "Cu 1.264 -3.656 -2.069", "Cu -1.264 3.656 2.069", "Cu -2.534 2.923 -2.069", "Cu 1.264 0.730 4.141", "Cu -1.264 -0.730 -4.141", "Cu 0.000 -1.460 4.141", "Cu 1.264 -0.730 -4.141"]}, "run_times": ["r²SCAN relaxation of the perfect crystal, in the DFT code (1 atoms): 12 s on 8 vCPUs (AMD EPYC).", "r²SCAN relaxation of a fault, with single points of it and of the perfect crystal, in the DFT code (13 atoms): 270 s on 16 vCPUs (AMD EPYC).", "a search of a guest's sites and forms on the learned potential PET-MAD (156 atoms): 49 s on 16 vCPUs (Intel Xeon).", "r²SCAN runs of the wide cell without a guest, in the DFT code, 2 runs (156 atoms): 169 to 492 s each on 16 vCPUs (AMD EPYC 9755, Intel Xeon).", "r²SCAN relaxation and single point of a guest at one site, in the DFT code, 5 runs (156 atoms): 1,379 to 4,147 s each on 16 vCPUs (Intel Xeon, Intel Xeon 6975P-C, Intel Xeon Platinum 8488C).", "PBEsol search for the perfect crystal's volume, in the DFT code (1 atoms): 4 s on 8 vCPUs (AMD EPYC).", "PBEsol single points on r²SCAN's structures, in the DFT code, 4 runs (156 atoms): 452 to 2,575 s each on 16 vCPUs (AMD EPYC, Intel Xeon, Intel Xeon Platinum 8259CL).", "RPBE search for the perfect crystal's volume, in the DFT code (1 atoms): 6 s on 8 vCPUs (AMD EPYC).", "RPBE single points on r²SCAN's structures, in the DFT code, 4 runs (156 atoms): 443 to 848 s each on 16 vCPUs (AMD EPYC, AMD EPYC 9755)."]}